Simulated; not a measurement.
{"formula": "VIrGe", "space_group": "P-6m2", "property": "relaxed structure and formation energy", "method": {"name": "r²SCAN", "program": "dft", "known_error": "On magnetic metals in our tests, it missed measured formation enthalpies by 0.08 eV per atom and volumes by 2% on average. Its competing phases and elements may have used any of our builds. Put on one zero, their energies agreed within 0.13 meV per atom in nine of ten, but about one magnetic run in fifty ended in another state."}, "notes": ["A learned potential took the relaxation's first steps, and DFT finished it. No distortion of lower symmetry was looked for, except any that an order of spins or orbitals brings, so the crystal may be unstable against one.", "The values with spin–orbit coupling rest on a further run, with no atom moved and the spins started along c. All the others leave it out.", "The hull is built from a list of measured and predicted phases of these elements, in the same method. Most of those were relaxed by a learned potential and then loosely by DFT, which in a few left the potential's cell as it was.", "In our tests the cohesive energies of 22 transition metals missed by 0.4 eV per atom on average, and a compound carries its elements' errors in proportion.", "The states at the Fermi level are averaged over about 0.1 eV.", "The formation energy is relative to bcc V, fcc Ir and diamond Ge.", "r²SCAN's large moments on V made several metals' volumes over 5% too large in our tests."], "caution": "Some of these results are doubtful; see the notes after them.", "structure": {"cell": {"a": 4.22, "c": 2.806}, "sites": [["V", "1a", 0, 0, 0], ["Ir", "1d", "1/3", "2/3", 0.5], ["Ge", "1f", "2/3", "1/3", 0.5]], "relaxed_in": "r²SCAN", "before_relaxation": {"source": "a calculated one from the Alexandria database", "space_group": "P-6m2", "cell": {"a": 4.235, "c": 2.787}, "sites": [["V", "1a", 0, 0, 0], ["Ir", "1d", "1/3", "2/3", 0.5], ["Ge", "1f", "2/3", "1/3", 0.5]]}}, "values": {"formation_energy_eV_per_atom": -0.442, "energy_above_hull_meV_per_atom": 119, "cohesive_energy_eV_per_atom": 5.67, "band_gap_eV": 0.0, "states_at_fermi_level_per_eV_per_atom": 0.6, "unenhanced_sommerfeld_coefficient_mJ_per_K2_per_mol_of_atoms": 1.4, "density_g_per_cm3": 12.12, "volume_Å3_per_atom": 14.43, "magnetic_order": "antiferromagnetic", "kind_of_order_is_decided_in_this_method": true, "net_moment_μB_per_formula_unit": 0.0, "formation_energy_with_spin_orbit_eV_per_atom": -0.435, "band_gap_with_spin_orbit_eV": 0.0, "states_at_fermi_level_with_spin_orbit_per_eV_per_atom": 0.62, "dimensions_of_bonding": 3, "is_polar": false, "nearest_neighbours_Å": {"Ir–Ge": 2.44, "V–V": 2.81}, "neighbours": {"V": "2 V at 2.81 Å, 6 Ir at 2.81 Å and 6 Ge at 2.81 Å", "Ir": "3 Ge at 2.44 Å, 2 Ir at 2.81 Å and 6 V at 2.81 Å", "Ge": "3 Ir at 2.44 Å, 2 Ge at 2.81 Å and 6 V at 2.81 Å"}, "lowest_mixture_of_other_formulas": [{"formula": "Ir4Ge5", "space_group": "P-4c2", "share_of_atoms": 0.405, "formation_energy_eV_per_atom": -0.355, "structure_is_from": "the Materials Project"}, {"formula": "VIr", "space_group": "Cmmm", "share_of_atoms": 0.306, "formation_energy_eV_per_atom": -0.605, "structure_is_from": "the Materials Project"}, {"formula": "V5Ge3", "space_group": "I4/mcm", "share_of_atoms": 0.288, "formation_energy_eV_per_atom": -0.422, "structure_is_from": "the Materials Project"}], "energy_above_that_mixture_meV_per_atom": 9}, "notes_on_the_results": {"notes": ["The crystal lies 119 meV per atom above another structure of this formula, one from Alexandria in space group F-43m. That structure has a formation energy of −0.561 eV per atom and 16.3 Å³ per atom, and is listed with 3 atoms in its primitive cell. On its own mesh of k-points, that structure's gap is 0.7 eV in r²SCAN (a full calculation, which looks between those k-points, may find it up to 1 eV narrower, or closed).", "Only some starts reach its moments, and DFT often gives such a metal moments that the real one lacks, so this one's may not be real."]}, "run_times": {"relaxation_and_ground_state": ["The learned potential PET-OMat, first guess at the structure, which DFT may not use (3 atoms): 8 s on 4 vCPUs (Intel Xeon).", "r²SCAN single point, 24 runs: from 4 s (3 atoms, 1,300 k-points, light settings) to 45 s (12 atoms, 324 k-points, spin-polarised, light settings) on 4 vCPUs, summing to 5.5 min.", "r²SCAN relaxation, 2 runs (3 atoms, 1,053 k-points, 5 steps): 9 to 12 s each on 4 vCPUs (Intel Xeon).", "r²SCAN relaxation, 3 runs: from 7 s (3 atoms, 6,144 k-points, 5 steps) to 17 s (6 atoms, 576 k-points, spin-polarised, 6 steps) on 16 vCPUs, summing to 38 s.", "r²SCAN single point with band energies (6 atoms, 1,296 k-points, bands at 218 k-points, spin-polarised): 9 s on 16 vCPUs (AMD EPYC).", "r²SCAN single point with density of states (6 atoms, 245 k-points, 1,960-point k-mesh for the density of states, spin-polarised): 14 s on 4 vCPUs (AMD EPYC).", "r²SCAN+SOC single point with density of states (6 atoms, 245 k-points, 1,960-point k-mesh for the density of states): 22 s on 16 vCPUs (Intel Xeon).", "Together these used 43 vCPU-minutes."]}}